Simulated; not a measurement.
{"formula": "SrLaON", "space_group": "R3m", "property": "spin–orbit splittings at the band edges", "method": {"name": "r²SCAN with spin–orbit coupling", "program": "dft", "known_error": "In our tests on 11 semiconductors with no atom heavier than tellurium, r²SCAN's split-off energies were typically 5% under the measured ones (in Carrier and Wei, arXiv:cond-mat/0403409), while its gaps are usually too narrow, and its spin splittings have had only one test against measurement (Sakano et al., arXiv:1205.3005)."}, "notes": ["The bands, and so the gap, were made self-consistent with spin–orbit coupling, with no atom moved.", "Coordinates of k are in the reciprocal axes of the conventional cell.", "The remaining notes are on the crystal's structure and ground state.", "The gap in r²SCAN is typically 20 to 30% too narrow, by our tests."], "structure": {"cell": {"a": 3.722, "c": 18.144}, "sites": [["Sr", "3a", 0, 0, 0], ["La", "3a", 0, 0, 0.4969], ["O", "3a", 0, 0, 0.2518], ["N", "3a", 0, 0, 0.7624]], "relaxed_in": "r²SCAN", "starting_structure": "a calculated one from the Alexandria database"}, "values": {"r²SCAN_gap_without_the_coupling_eV": 1.96, "r²SCAN_gap_with_the_coupling_eV": 1.89, "valence_top_at": "near k = (0.03, 0.48, 0.97)", "conduction_bottom_at": "zone-boundary point k = (0, 0.5, 1)", "valence_spin_splitting_meV": 24, "valence_spin_splitting_coefficient_α_eV_Å": 0.2, "conduction_spin_splitting_meV": 0, "conduction_spin_splitting_coefficient_α_eV_Å": "under 0.05"}, "ground_state": {"method": "r²SCAN", "program": "dft", "energy_above_hull_meV_per_atom": 29, "magnetic_order": "none"}, "notes_on_the_results": {"notes": ["Without the coupling, neither edge is a threefold level that lies clear of the other bands, so no split-off energy is given.", "Spins at the valence edge: the band's two branches lie 24 meV apart. The edge lies 0.060 Å⁻¹ from the zone-boundary point k = (0, 0.5, 1), where time reversal makes them meet, and 5.5 meV higher than the band there. Near that point they part by 2αk, with a linear coefficient α of 0.20 eV Å along [1 0 0] and next to nothing across it. The spins keep mostly to one axis, roughly along [1 3 1]. Their component along it makes up 100% of their squared length, with each direction of k weighted by its splitting squared. The points that are equivalent to it, or nearly, have other axes, and over them all the share is 66%. Rashba's pattern makes up 50% of the spins' squared length, with the same weights.", "Spins at the conduction edge: the band's two branches lie within 1 meV of each other. Near the zone-boundary point k = (0, 0.5, 1) they have no splitting that is linear in k, or one with a coefficient under 0.05 eV Å. The fit gives about 0.046, which is too small to be resolved here."]}, "run_times": {"this_property": ["r²SCAN+SOC single point with band energies (4 atoms, 108 k-points, with a search for the band edges over many further k-points): 18 s on 4 vCPUs (AMD EPYC)."]}}